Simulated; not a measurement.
{"formula": "MnB2", "space_group": "P6/mmm", "property": "relaxed structure and ground state", "method": {"name": "r²SCAN+D3", "program": "dft", "in_general": "The crystal is relaxed with density functional theory in a plane-wave PAW code, using r²SCAN+D3, with spin. That is r²SCAN, a meta-GGA functional, with the D3(BJ) correction for dispersion forces. DFT starts from a learned potential's guess (PET-MAD or PET-OMat) where that lies near the starting structure, and from the starting structure too where the guess goes far. A few collinear magnetic orders are tried wherever a moment survives, and the relaxation keeps the starting symmetry unless such an order lowers it. All this is at 0 K, for perfectly ordered crystals, without zero-point energy, spin–orbit coupling or a Hubbard U. D3 adds an attraction between pairs of atoms, whose strength goes by their elements and their numbers of neighbours. It is used with Becke–Johnson damping and without its three-body term. D4 has one, but its pair terms differ too, since they depend on charges and have other fitted numbers. In the binding between layers, chains or molecules, that difference outweighed the triples in about half of 38 crystals that we compared. For some elements the pairs' strength can change abruptly with the number of neighbours, which put steps of up to 75 meV per atom in the energies of their measured crystals as we scaled the cells. Such steps turned up with Cr, Mn, Fe, Co, Ni, Ge, Mo, Tc, Ru, Pd, In, Sn, W, Re, Tl and Pb, though seldom with some of them.", "caveats": ["In our tests, without D3, r²SCAN made most magnetic metals' net moments too large, a few by over half. A weak moment can be several times too large, and even a large one may not be real."]}, "notes": ["In our tests, without D3, r²SCAN made most magnetic metals' net moments too large, a few by over half. A weak moment can be several times too large, and even a large one may not be real.", "The dispersion term of r²SCAN+D3 can change abruptly with an atom's number of neighbours. As we scaled measured crystals' cells, this put steps of up to 75 meV per atom in the energies of some with Mn. We didn't check this crystal or its elements' references for such a step. One could make its cell and energy wrong."], "values": {"volume_Å3_per_atom": 7.76, "density_g_per_cm3": 5.46, "formation_energy_eV_per_atom": -0.361, "band_gap_eV": 0.0, "magnetic_order": "antiferromagnetic", "net_spin_moment_μB_per_formula_unit": 0.0, "largest_atomic_spin_moment_μB": 2.85}, "structure": {"cell": {"a": 2.995, "c": 2.998}, "sites": [["Mn", "1a", 0, 0, 0], ["B", "2d", "1/3", "2/3", 0.5]], "relaxed_in": "r²SCAN+D3", "starting_structure": "a measured one from the Crystallography Open Database", "before_relaxation": {"space_group": "P6/mmm", "cell": {"a": 3.007, "c": 3.037}, "sites": [["Mn", "1a", 0, 0, 0], ["B", "2d", "1/3", "2/3", 0.5]]}}, "measured": ["Measured at an unlisted temperature: a = 3.007 Å and c = 3.037 Å (Acta Chemica Scandinavica, 1960; COD 9015638). The relaxed volume is 2.1% smaller."], "notes_on_the_results": {"notes": ["Relaxed MnB₂: space group P6/mmm, 3 atoms in the primitive cell, 7.76 Å³ per atom, 5.46 g/cm³", "Neighbours: Mn has 12 B at 2.29 Å and 8 Mn (6 at 2.99 and 2 at 3.00 Å). B has 3 B at 1.73 Å and 6 Mn at 2.29 Å.", "Formation energy: −0.361 eV per atom, from antiferromagnetic δ-Mn (space group Im-3m, not its usual form) and α-rhombohedral B (space group R-3m).", "Magnetism: antiferromagnetic, with no net moment. Spins are opposed in 1/4 of the Mn–Mn pairs at 3.00 Å and in all at 4.24 Å. The spins form alternating (001) layers, 3.0 Å apart. The moments within atomic spheres, whose radii are about 0.4 of each atom's shortest bond and so grow with it, are Mn ±2.85 μB.", "This is the lowest state found from nine collinear starts. On the structure relaxed from parallel spins, rougher runs with fewer k-points give the states these energies in meV per Mn, by the share of Mn–Mn pairs that are opposed: this order (none at 2.98 Å, all at 3.04 Å and none at 5.16 Å), −205; none at 2.98 Å, half at 3.04 Å and none at 5.16 Å, −79; 1/3 at 2.98 Å, all at 3.04 Å and 2/3 at 5.16 Å, −67; parallel, 0. With each relaxed and with the full k-points, this state lies 212 meV per Mn below parallel spins. The list leaves out further states, from +111 up.", "Band gap (r²SCAN+D3): none, as the valence and conduction bands overlap, by at least 0.65 eV. The density of states at the Fermi level, averaged over about 0.1 eV, is 0.08 per eV per atom."]}, "run_times": {"this_calculation": ["r²SCAN+D3 single point, 11 runs: from 2 s (3 atoms, 12×12×12 k-mesh, light settings) to 42 s (12 atoms, 432 k-points, spin-polarised, light settings) on 4 vCPUs, summing to 2.1 min.", "r²SCAN+D3 relaxation, 2 runs (spin-polarised): 67 s (6 atoms, 882 k-points, 7 steps) and 1.7 min (3 atoms, 1,911 k-points, 16 steps) on 4 vCPUs (Intel Xeon).", "r²SCAN+D3 relaxation, 3 runs (spin-polarised): from 14 s (3 atoms, 22×22×22 k-mesh, 6 steps) to 31 s (6 atoms, 810 k-points, 11 steps) on 16 vCPUs, summing to 65 s.", "r²SCAN+D3 single point with band energies, 2 runs (6 atoms, 2,601 k-points, spin-polarised): 13 s (bands at 1,047 k-points) and 22 s (bands at 330 k-points) on 16 vCPUs.", "r²SCAN+D3 single point with band energies, 2 runs (6 atoms, 2,601 k-points, spin-polarised): 24 s (bands at 26 k-points) and 32 s (bands at 33 k-points) on 4 vCPUs (Intel Xeon).", "s-dftd3, D3 dispersion energies at several volumes (3 atoms): 1 s on 4 vCPUs (AMD EPYC).", "Together these used 50 vCPU-minutes."]}}